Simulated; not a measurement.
{"material": "Fm-3m BaF₂(111) on Fm-3m TaC(100)", "what": "A dielectric film's permittivity, and the inverse capacitance of its ideal interface, calculated in r²SCAN+rVV10", "check_against_measurements": "The interface capacitance from this method failed its check against measurements, so it is only an ideal, abrupt interface's and shouldn't be taken for a real device's. On six measured capacitors it did worse than guessing, being about 60 m²/F too low for two of amorphous Al₂O₃, for which sapphire stood in, and from 7 too low to 9 too high for the others. The permittivities were far better than guessing, but also missed the bars that were set beforehand: the static one through a few crystals with soft modes, and the electronic one narrowly.", "cell": {"method": "Both lattices are from r²SCAN+rVV10 in VASP, and the electrode is strained to fit the film. This is the pair's smallest fit, whose faces needn't be those that would grow. The learned potential PET-MAD, with D3's dispersion, relaxed 32 placings and chose the endings and how the two lie. r²SCAN+rVV10 in our DFT code then relaxed the stack to 0.01 eV/Å, within any symmetry that it nearly had, and with the electrode's last 3 Å held where that potential left it. The DFT runs have no spin. It wasn't searched for unstable modes, and nothing tests whether the two would react.", "film": {"bulk_lattice_lengths_A": [6.155, 6.155, 6.155], "atoms": 54, "thickness_between_outer_atoms_A": 19.8, "plane_at_the_interface_before_relaxing": "3 F"}, "electrode": {"bulk_lattice_lengths_A": [4.455, 4.455, 4.455], "atoms": 50, "thickness_between_outer_atoms_A": 9.1, "plane_at_the_interface_before_relaxing": "5 Ta and 5 C", "strain_in_the_plane": "+1.5% and −2.3%"}, "shortest_distance_across": "2.17 Å, from the electrode's Ta to the film's F"}, "definitions": "The permittivity is along the film's normal. For a film of thickness t, 1/C per area is t/(ε ε₀) plus this one interface's inverse capacitance, and a capacitor's other interface adds its own. t counts from where the film would begin if all its atoms had the density of its middle, and each Å by which that plane is moved into the film adds 11.29/ε m²/F. A negative value only means that the film acts thinner than t. The added oxide thickness is the same quantity in Å of SiO₂. The electrode's imperfect screening is included. A small part of that, the Fermi level's rise within its bands, was worked out from its levels outside the program. Here t counts from 1.43 Å above the electrode's highest atom. Our DFT code's own output counts t from the input's dielectric_boundary, midway between the two sides, and lacks that small part, so it prints another value.", "with_relaxed_ions": {"method": "r²SCAN+rVV10, on 6×3 k-points with 0.15 eV of Gaussian smearing. A charged sheet over the film draws in 3×10¹² electrons per cm², and the values come from a straight line through the potential's change in the film. The ions relax in its field, at 0 K, with the film free along its normal and in shear but clamped in its plane. Constant forces cancel those that the first relaxation left.", "program": "Our DFT code (PAW, 500 eV)", "known_error": "The permittivity was a median of 4% from measurements at room temperature, on 39 crystals, but four of the five measured above 30 came out 18 to 110% too high. The inverse capacitance failed its check, and in trials on about 40 stacks a thicker film, a tighter relaxation or an electrode's finer k-mesh moved it by up to 0.8 m²/F, but for one that then fell into another structure.", "warnings": ["Some of these results are doubtful; see the notes after them."], "errors_from_the_lines_bend_and_any_leak_alone": {"permittivity": 0.09, "inverse_capacitance_m2_per_F": 0.2}, "static_permittivity": 7.43, "inverse_interface_capacitance_m2_per_F": -2.1, "added_oxide_thickness_A": -0.7, "notes_on_the_results": {"warnings": ["The gate stack's results may be inaccurate because the permittivity varies by 1.2% near the middle of the film. Use a thicker film of one material."]}}, "with_frozen_ions": {"method": "r²SCAN+rVV10, on 6×3 k-points with 0.15 eV of Gaussian smearing. A charged sheet over the film draws in 3×10¹² electrons per cm², and the values come from a straight line through the potential's change in the film. The ions are frozen.", "program": "Our DFT code (PAW, 500 eV)", "known_error": "The permittivity was 5% too high on average, against 36 measured crystals. This inverse capacitance wasn't compared with measurements. A k-mesh twice as fine moved it by up to 0.3 m²/F on ten electrodes. VASP repeated it within 0.5 on five of the six stacks that had a value in both codes.", "errors_from_the_lines_bend_and_any_leak_alone": {"permittivity": 0.002, "inverse_capacitance_m2_per_F": 0.04}, "electronic_permittivity": 2.3, "inverse_interface_capacitance_m2_per_F": 0.5, "added_oxide_thickness_A": 0.2}, "bulk_crystal": {"method": "The dielectric response of the film's bulk crystal in r²SCAN+rVV10, along the film's normal, at 0 K and in a fixed cell", "program": "our DFT code", "known_error": "Against measurements, the electronic value was 5% too high on average (41 crystals). The static one was a median of 5% off (43), but up to 60% too high where a mode is soft, and over three times too high in rutile.", "pressure_at_this_lattice_GPa": 0.2, "static_permittivity": 7.33, "electronic_permittivity": 2.3}, "structure": {"about": "As relaxed above. The first 54 atoms are the film's.", "cell_in_the_plane_A": [[4.352, 0.0], [-2.176, 11.308]], "symbols": "F Ba F F Ba F F Ba F F Ba F F Ba F F Ba F F Ba F F Ba F F Ba F F Ba F F Ba F F Ba F F Ba F F Ba F F Ba F F Ba F F Ba F F Ba F Ta C Ta C Ta C Ta C Ta C Ta C Ta C Ta C Ta C Ta C Ta C Ta C Ta C Ta C Ta C Ta C Ta C Ta C Ta C Ta C Ta C Ta C Ta C Ta C Ta C", "positions_A": "-2.18 11.09 36.95; 2.17 1.04 36.15; -0.01 2.29 35.24; 2.17 1.04 33.51; -0.01 2.29 32.60; -0.01 -0.22 31.71; -0.01 2.29 29.92; -0.01 -0.22 29.03; 2.17 1.04 28.14; -0.01 -0.22 26.37; 2.17 1.04 25.47; -0.01 2.29 24.56; 2.17 1.05 22.80; -0.01 2.29 21.89; 2.17 11.07 21.06; -0.01 2.16 19.18; 2.17 11.01 18.40; 2.17 0.27 17.18; 2.17 3.55 36.95; -0.01 4.80 36.15; 2.17 6.06 35.24; -0.01 4.80 33.51; 2.17 6.06 32.60; 2.17 3.55 31.70; 2.17 6.06 29.93; 2.17 3.55 29.03; -0.01 4.80 28.13; 2.17 3.55 26.35; -0.01 4.80 25.45; 2.17 6.06 24.56; -0.01 4.79 22.77; 2.17 6.07 21.87; 2.17 3.53 20.96; 2.17 6.27 19.23; 2.17 3.60 18.37; -0.01 4.83 18.27; -0.01 7.32 36.95; 2.17 8.57 36.15; -0.01 9.83 35.24; 2.17 8.57 33.51; -0.01 9.83 32.60; -0.01 7.32 31.71; -0.01 9.83 29.92; -0.01 7.31 29.04; 2.17 8.57 28.15; -0.01 7.31 26.37; 2.17 8.56 25.49; -0.01 9.83 24.62; 2.17 8.56 22.83; -0.01 9.82 21.96; -0.01 7.34 21.01; -0.01 9.78 19.34; -0.01 7.37 18.33; 2.17 8.72 17.24; 2.17 4.49 6.23; 0.00 4.49 6.00; 0.00 4.48 8.37; 0.00 6.74 8.29; 2.17 4.48 10.53; 0.00 4.48 10.56; 0.00 4.48 12.77; 2.17 4.48 12.76; 2.17 4.49 14.84; 0.00 4.48 15.09; 2.17 9.01 6.23; 0.00 9.01 6.00; 0.00 9.01 8.37; 0.00 11.27 8.29; 2.17 9.01 10.55; 0.00 9.01 10.59; 0.00 9.05 12.86; 2.17 9.01 12.81; 2.17 8.95 15.03; 0.00 8.98 15.13; 0.00 6.75 6.23; 2.17 6.75 6.00; 2.17 6.74 8.37; 2.17 9.01 8.29; 0.00 6.74 10.55; 2.17 6.74 10.57; 2.17 6.81 12.78; 0.00 6.76 12.77; 0.00 6.68 14.85; 2.17 6.71 15.10; 0.00 2.23 6.23; 2.17 2.22 6.00; 2.17 2.22 8.37; 2.17 4.48 8.29; 0.00 2.22 10.55; 2.17 2.22 10.58; 2.17 2.16 12.80; 0.00 2.21 12.79; -0.01 2.28 14.88; 2.17 2.26 15.11; 0.00 11.27 6.23; 2.17 11.27 6.00; 2.17 11.27 8.37; 0.00 2.22 8.29; 0.00 11.27 10.56; 2.17 11.27 10.59; 2.17 11.22 12.87; 0.00 11.26 12.81; 2.17 0.01 15.03; 2.17 11.28 15.14"}, "run_times": ["structure search with the learned potential PET-MAD and D3 (104 atoms): 111 s on 16 vCPUs (AMD EPYC).", "r²SCAN+rVV10 relaxation of the stack in our DFT code (104 atoms): 435 s on 16 vCPUs (AMD EPYC).", "r²SCAN+rVV10 gating of the stack with frozen ions in our DFT code (104 atoms): 663 s on 16 vCPUs (AMD EPYC).", "r²SCAN+rVV10 gating of the stack with relaxed ions in our DFT code (104 atoms): 1,240 s on 32 vCPUs (AMD EPYC).", "r²SCAN+rVV10 dielectric response of the bulk crystal in our DFT code (3 atoms): 16 s on 16 vCPUs (AMD EPYC)."]}